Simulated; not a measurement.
{"material": "amorphous SiO₂/largely crystalline HfO₂ with an oxide layer of 50% Sr and 50% Ta", "family": "dipole layers between amorphous silica and largely crystalline hafnia", "design": {"dopant": "Ta", "codopant": "Sr", "share": 50}, "added_cations_1e14_per_cm2": {"Sr": 3.63, "Ta": 3.63}, "method": "Learned potentials made this structure. NEP89 quenched the two films, and PET-MAD relaxed them, and then, with every mass set to 25 u, melted the middle of the stack at 5000 K, held it at 3200 K for 4.5 ps, cooled it to 1400 K in 9 ps and then to 100 K, and relaxed it. r²SCAN at 500 eV (PAW, Γ point, dipole correction) then relaxed it for up to 12 steps, towards 0.12 eV/Å. Atoms tagged 0 stayed where the potentials put them, and those tagged 2 moved as one body. The undoped stacks' and crystalline oxides' values were calculated beforehand in the DFT code, with the same PAW files. A threshold shift is the vacuum step of a blank, which is the same stack with a layer of HfO₂, less this stack's.", "check_against_measurements": "This method missed its check: for six elements, differences between mean shifts were 0.32 V off, where 0.25 was allowed and predicting no change gives 0.44. That supports a large change's direction, and not its size. The other quantities are unchecked. Measured with Sr alone, in other stacks: the most negative of five caps of unknown dose (Kirsch et al., Applied Physics Letters, 2008), whose shifts were 0.25 to 0.6 V in size (Sivasubramani et al., VLSI Symposium 2007).", "limits": "There is no silicon channel, gate metal or fixed charge, and the layer was put at the interface by hand. The potentials have no explicit long-range electrostatics. PET-MAD's energies favour large dipoles more than r²SCAN's do, so it probably exaggerates differences between layers. The slab's free faces can set its gap. The melt's height is fixed by an assumed volume for each oxide, which the added thickness mostly repeats.", "note": "This is one small glass. Its step scatters from glass to glass by 0.6 to 1.2 V, depending on the layer, so only the mean of many is a prediction. A state's shares are as the DFT code divides it among the atoms, and another division would give other shares.", "zero_of_the_shifts": "The blank only adds HfO₂ to HfO₂, which should shift nothing, yet its vacuum step lies 0.26 ± 0.05 V from that of the stack with no layer, for an unknown cause. So the zero of these shifts is unsure by about that much, and those from the blank were mostly more negative than the measured ones.", "threshold_shift_of_all_cells_V": {"mean": -0.627, "standard_error": 0.074, "cells": 128, "mean_from_the_stack_with_no_layer": -0.362}, "r2SCAN": {"vacuum_step_hafnia_less_silica_eV": -0.81, "slab_gap_eV": 3.671, "highest_filled_state_shares": {"Si": 0.04, "O": 0.95, "Hf": 0.0, "Ta": 0.0, "Sr": 0.01}, "lowest_empty_state_shares": {"Si": 0.02, "O": 0.4, "Hf": 0.08, "Ta": 0.47, "Sr": 0.03}, "threshold_shift_V": -0.563, "largest_force_left_eV_per_angstrom": 0.078, "dopants": {"Sr": {"effective_coordination_number": 5.07, "oxygen_bond_angstrom": 2.51, "share_of_its_oxygens_on_Si": 0.61, "share_of_its_oxygens_on_Hf": 0.33}, "Ta": {"effective_coordination_number": 4.56, "oxygen_bond_angstrom": 1.903, "share_of_its_oxygens_on_Si": 0.17, "share_of_its_oxygens_on_Hf": 0.72}}, "Si_O_Si_bridges": 44, "oxygens_on_one_Si": 8, "O_O_bonds": 0}, "structure_from_the_learned_potentials": {"cell_angstrom": [10.5, 10.5, 29.0], "elements": "Si Si Si O Si O Si O O O O Si Si Si Si O O Si O Si Si O O Si O Si O O Si O O Si O Si O Si Si O Si Si Si O O O O O O O O Si O O O O Si O O O O O O O O O O O O O O O O O O Hf Hf O O O O O O O O O Hf O O O O O O O O Hf O O O Hf O Hf O O Hf O Hf Hf Hf O O O Hf O O Hf Hf O O Hf O O Hf Hf O O O Hf Hf O O Hf Hf O Hf O O O O Hf Hf O O Hf O O O O Ta O O O Ta Ta O Sr O Ta Sr O Sr O Sr O O O O O", "tags": "1011110001110111010111011010011010000100011100000101010010010000010101112111121121112221222121112212112211222222221122221121211112112121121212211111111111111111111111", "positions_angstrom": [[3.136, 7.157, 10.887], [4.583, 10.281, 5.947], [5.746, 6.121, 10.817], [9.422, 0.08, 12.3], [3.114, 10.385, 11.18], [8.306, 3.952, 9.91], [7.96, 3.932, 8.333], [3.571, 0.845, 5.189], [2.392, 4.998, 7.451], [1.502, 10.126, 18.298], [5.977, 6.97, 9.489], [8.534, 6.552, 11.779], [2.43, 1.911, 5.706], [5.695, 1.111, 11.986], [4.526, 3.33, 10.17], [3.104, 0.699, 9.75], [4.439, 0.126, 7.55], [1.796, 4.617, 11.271], [9.932, 1.533, 7.205], [9.429, 3.952, 11.058], [8.754, 1.022, 11.214], [4.479, 6.684, 11.671], [4.771, 2.489, 8.728], [1.791, 5.015, 14.266], [5.488, 4.601, 10.332], [3.667, 1.329, 8.352], [3.271, 6.582, 9.404], [2.744, 3.464, 5.278], [8.448, 7.494, 6.504], [8.92, 7.751, 12.708], [4.677, 10.407, 11.714], [3.612, 7.319, 6.234], [0.151, 8.728, 9.984], [7.721, 10.218, 5.766], [0.664, 5.128, 5.585], [2.115, 6.365, 8.283], [6.062, 6.389, 7.973], [9.298, 2.498, 11.771], [2.249, 4.91, 5.826], [8.604, 1.15, 8.059], [9.87, 1.815, 5.602], [3.017, 3.89, 10.476], [2.031, 0.401, 12.212], [8.892, 6.737, 10.196], [9.361, 3.34, 5.264], [0.924, 1.578, 5.137], [7.606, 2.42, 7.874], [9.434, 7.773, 7.782], [8.337, 8.736, 5.464], [10.033, 7.496, 9.251], [4.711, 6.505, 7.112], [4.959, 2.484, 11.516], [7.852, 10.403, 7.378], [7.117, 0.937, 11.297], [9.651, 4.77, 6.008], [9.295, 4.494, 7.58], [0.679, 6.337, 8.956], [6.132, 10.405, 5.42], [3.072, 6.178, 5.178], [9.192, 5.084, 12.185], [4.128, 8.732, 5.648], [7.008, 7.414, 7.198], [8.808, 6.131, 5.674], [6.715, 4.896, 7.962], [2.352, 7.602, 7.244], [6.395, 1.83, 16.807], [8.712, 0.802, 5.022], [2.875, 8.732, 11.028], [2.51, 1.845, 7.333], [9.027, 0.928, 9.615], [6.919, 6.157, 11.915], [0.462, 4.098, 10.548], [8.566, 1.612, 23.904], [0.288, 6.905, 19.656], [8.576, 10.383, 19.702], [5.155, 7.752, 15.675], [8.897, 7.606, 15.508], [8.536, 3.363, 21.95], [1.731, 4.16, 12.834], [7.376, 1.78, 19.59], [0.882, 8.598, 23.978], [4.437, 8.627, 20.359], [9.322, 0.514, 17.914], [1.561, 1.48, 16.521], [4.69, 5.1, 22.434], [8.57, 8.604, 23.914], [8.533, 10.351, 21.958], [9.629, 3.057, 18.104], [5.81, 3.353, 22.138], [3.32, 1.604, 23.916], [8.539, 6.862, 21.949], [4.558, 1.596, 20.35], [0.566, 6.856, 22.149], [3.205, 3.244, 19.84], [5.44, 5.204, 16.283], [4.366, 7.267, 18.034], [3.322, 8.595, 23.904], [7.28, 6.853, 23.53], [2.072, 1.397, 20.036], [9.946, 5.108, 22.436], [1.72, 3.278, 18.454], [2.34, 7.908, 16.236], [7.275, 3.358, 23.53], [3.287, 6.834, 21.956], [3.496, 6.774, 19.866], [2.956, 9.997, 19.837], [9.946, 8.603, 22.447], [3.281, 10.357, 21.96], [3.282, 3.344, 21.95], [3.32, 5.091, 23.91], [9.947, 1.606, 22.442], [0.879, 1.606, 23.973], [0.877, 5.106, 23.968], [7.278, 10.355, 23.538], [8.442, 2.121, 16.721], [9.727, 5.166, 20.262], [0.558, 3.356, 22.152], [2.031, 10.351, 23.548], [6.131, 8.601, 23.962], [0.56, 10.353, 22.164], [5.643, 1.258, 18.722], [2.772, 3.24, 16.692], [6.125, 5.104, 23.96], [0.058, 7.01, 17.674], [8.567, 5.112, 23.901], [2.101, 10.016, 16.42], [5.835, 8.642, 17.426], [4.378, 4.969, 20.281], [7.187, 7.135, 17.617], [2.03, 6.848, 23.541], [8.656, 3.46, 19.826], [8.052, 4.194, 16.142], [4.69, 1.605, 22.44], [9.687, 8.703, 20.192], [6.128, 1.611, 23.963], [9.828, 1.59, 20.286], [4.244, 2.733, 18.14], [4.698, 8.599, 22.438], [0.64, 1.55, 18.579], [5.805, 10.354, 22.154], [0.484, 9.353, 15.334], [2.03, 3.352, 23.539], [5.812, 6.85, 22.14], [1.85, 5.677, 19.747], [4.265, 10.215, 18.071], [5.993, 1.246, 13.602], [5.256, 0.98, 15.338], [1.936, 8.218, 19.912], [1.432, 3.786, 15.223], [4.285, 2.673, 15.323], [3.754, 6.635, 16.231], [0.126, 7.489, 15.863], [7.131, 4.399, 18.848], [0.507, 1.822, 13.696], [1.907, 6.261, 11.506], [7.02, 5.3, 17.235], [8.252, 9.587, 14.286], [6.337, 9.984, 15.896], [0.543, 8.806, 12.209], [3.31, 5.625, 14.46], [5.441, 4.439, 13.996], [3.685, 0.013, 15.263], [6.819, 9.895, 18.789], [9.04, 1.43, 15.081], [0.762, 6.258, 14.495], [2.922, 5.178, 17.109]]}, "structure_after_r2SCAN": {"cell_angstrom": [10.5, 10.5, 29.0], "elements": "Si Si Si O Si O Si O O O O Si Si Si Si O O Si O Si Si O O Si O Si O O Si O O Si O Si O Si Si O Si Si Si O O O O O O O O Si O O O O Si O O O O O O O O O O O O O O O O O O Hf Hf O O O O O O O O O Hf O O O O O O O O Hf O O O Hf O Hf O O Hf O Hf Hf Hf O O O Hf O O Hf Hf O O Hf O O Hf Hf O O O Hf Hf O O Hf Hf O Hf O O O O Hf Hf O O Hf O O O O Ta O O O Ta Ta O Sr O Ta Sr O Sr O Sr O O O O O", "tags": "1011110001110111010111011010011010000100011100000101010010010000010101112111121121112221222121112212112211222222221122221121211112112121121212211111111111111111111111", "positions_angstrom": [[3.13, 7.05, 10.892], [4.583, 10.281, 5.947], [5.756, 6.078, 10.842], [9.398, -0.058, 12.273], [3.096, 10.279, 11.108], [8.296, 3.891, 9.906], [7.96, 3.932, 8.333], [3.571, 0.845, 5.189], [2.392, 4.998, 7.451], [1.318, 9.622, 18.234], [5.96, 6.923, 9.498], [8.574, 6.441, 11.744], [2.43, 1.911, 5.706], [5.681, 0.959, 11.926], [4.546, 3.276, 10.195], [3.077, 0.655, 9.715], [4.439, 0.126, 7.55], [1.77, 4.482, 11.232], [9.932, 1.533, 7.205], [9.446, 3.835, 11.025], [8.754, 0.911, 11.197], [4.483, 6.643, 11.677], [4.771, 2.489, 8.728], [1.722, 4.619, 14.225], [5.506, 4.54, 10.399], [3.667, 1.329, 8.352], [3.273, 6.503, 9.401], [2.744, 3.464, 5.278], [8.448, 7.494, 6.504], [9.032, 7.592, 12.697], [4.681, 10.269, 11.566], [3.612, 7.319, 6.234], [0.114, 8.712, 10.001], [7.721, 10.218, 5.766], [0.664, 5.128, 5.585], [2.115, 6.365, 8.283], [6.062, 6.389, 7.973], [9.303, 2.388, 11.749], [2.249, 4.91, 5.826], [8.604, 1.15, 8.059], [9.87, 1.815, 5.602], [3.03, 3.797, 10.472], [2.049, 0.282, 12.18], [8.896, 6.674, 10.161], [9.361, 3.34, 5.264], [0.924, 1.578, 5.137], [7.606, 2.42, 7.874], [9.434, 7.773, 7.782], [8.337, 8.736, 5.464], [10.022, 7.481, 9.252], [4.711, 6.505, 7.112], [4.968, 2.374, 11.519], [7.852, 10.403, 7.378], [7.116, 0.849, 11.261], [9.651, 4.77, 6.008], [9.295, 4.494, 7.58], [0.684, 6.344, 8.955], [6.132, 10.405, 5.42], [3.072, 6.178, 5.178], [9.213, 4.972, 12.14], [4.128, 8.732, 5.648], [7.008, 7.414, 7.198], [8.808, 6.131, 5.674], [6.715, 4.896, 7.962], [2.352, 7.602, 7.244], [6.208, 1.317, 16.749], [8.712, 0.802, 5.022], [2.837, 8.626, 10.975], [2.51, 1.845, 7.333], [9.033, 0.877, 9.597], [6.958, 6.142, 11.892], [0.451, 4.008, 10.443], [8.347, 1.069, 23.839], [0.106, 6.373, 19.606], [8.386, 9.852, 19.636], [5.033, 7.24, 15.605], [8.787, 7.16, 15.446], [8.317, 2.819, 21.884], [1.629, 3.907, 12.742], [7.177, 1.284, 19.484], [0.662, 8.055, 23.912], [4.228, 8.115, 20.289], [9.124, -0.001, 17.847], [1.449, 0.991, 16.449], [4.471, 4.557, 22.369], [8.35, 8.061, 23.848], [8.314, 9.808, 21.892], [9.459, 2.555, 18.054], [5.591, 2.81, 22.072], [3.101, 1.061, 23.851], [8.32, 6.319, 21.883], [4.346, 1.025, 20.278], [0.347, 6.313, 22.083], [3.001, 2.731, 19.782], [5.289, 4.714, 16.31], [4.266, 6.775, 18.002], [3.102, 8.052, 23.839], [7.061, 6.31, 23.465], [1.863, 0.884, 19.975], [9.727, 4.565, 22.37], [1.537, 2.768, 18.385], [2.222, 7.438, 16.232], [7.055, 2.814, 23.465], [3.068, 6.29, 21.891], [3.308, 6.245, 19.8], [2.755, 9.477, 19.784], [9.727, 8.06, 22.382], [3.061, 9.814, 21.894], [3.062, 2.801, 21.885], [3.1, 4.548, 23.845], [9.727, 1.062, 22.377], [0.66, 1.063, 23.907], [0.657, 4.563, 23.903], [7.058, 9.812, 23.473], [8.249, 1.642, 16.705], [9.541, 4.628, 20.204], [0.339, 2.812, 22.086], [1.812, 9.808, 23.482], [5.911, 8.058, 23.896], [0.34, 9.81, 22.099], [5.445, 0.741, 18.657], [2.63, 2.754, 16.657], [5.906, 4.561, 23.894], [-0.097, 6.511, 17.627], [8.347, 4.569, 23.836], [2.054, 9.547, 16.4], [5.714, 8.149, 17.326], [4.18, 4.44, 20.218], [7.081, 6.679, 17.543], [1.81, 6.304, 23.476], [8.469, 2.936, 19.774], [7.856, 3.708, 16.07], [4.47, 1.062, 22.375], [9.485, 8.178, 20.119], [5.908, 1.067, 23.898], [9.629, 1.049, 20.216], [4.072, 2.238, 18.103], [4.478, 8.056, 22.372], [0.463, 1.031, 18.506], [5.586, 9.811, 22.088], [0.405, 8.913, 15.297], [1.811, 2.808, 23.474], [5.593, 6.307, 22.074], [1.666, 5.14, 19.678], [4.04, 9.705, 17.922], [5.909, 0.993, 13.556], [5.126, 0.497, 15.242], [1.742, 7.691, 19.843], [1.375, 3.346, 15.129], [4.138, 2.174, 15.3], [3.626, 6.157, 16.221], [0.011, 7.058, 15.832], [6.98, 3.924, 18.803], [0.434, 1.52, 13.706], [1.923, 6.116, 11.512], [6.894, 4.838, 17.202], [8.268, 9.244, 14.306], [6.227, 9.506, 15.782], [0.58, 8.704, 12.222], [3.249, 5.185, 14.425], [5.401, 3.876, 14.071], [3.575, -0.488, 15.12], [6.612, 9.392, 18.731], [8.932, 1.046, 15.069], [0.679, 5.827, 14.497], [2.787, 4.691, 17.082]]}, "run_times": ["melt and quench of 2 cells with the learned potential PET-MAD, 64 runs (166 atoms): 3,141 to 6,192 s each on 4 vCPUs (AMD EPYC).", "r²SCAN relaxation, 128 runs (166 atoms): 117 to 1,399 s each on 16 vCPUs (AMD EPYC, Intel Xeon).", "HSE06 single point, 4 runs (166 atoms): 472 to 750 s each on 16 vCPUs (AMD EPYC, Intel Xeon)."]}